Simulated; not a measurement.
{"formula": "La2IrPd3Ge4", "space_group": "P4mm", "property": "relaxed structure and formation energy", "method": {"name": "r²SCAN", "program": "dft", "known_error": "On alloys and other crystals with few anions or none in our tests, it missed measured formation enthalpies by 0.05 eV per atom and volumes by 1.5% on average. Its competing phases and elements may have used any of our builds. Put on one zero, their energies agreed within 0.13 meV per atom in nine of ten, but about one magnetic run in fifty ended in another state."}, "notes": ["A learned potential took the relaxation's first steps, and DFT finished it. No distortion of lower symmetry was looked for, except any that an order of spins or orbitals brings, so the crystal may be unstable against one.", "The values with spin–orbit coupling rest on a further run, with no atom moved. All the others leave it out.", "The hull is built from a list of measured and predicted phases of these elements, in the same method. Most of those were relaxed by a learned potential and then loosely by DFT, which in a few left the potential's cell as it was.", "In our tests the cohesive energies of 22 transition metals missed by 0.4 eV per atom on average, and a compound carries its elements' errors in proportion.", "The states at the Fermi level are averaged over about 0.1 eV.", "A label such as La1 counts that element's sites, in the structure's order.", "The formation energy is relative to double hcp La, fcc Ir, fcc Pd (ferromagnetic in r²SCAN, unlike the real metal; the moments lower that metal by about 10 meV per Pd atom) and diamond Ge.", "Our list of phases has no other structure of this formula, so none was compared.", "The relaxed crystal is itself among the listed phases, one from the Materials Project."], "structure": {"cell": {"a": 4.41, "c": 9.938}, "sites": [["La", "1a", 0, 0, 0], ["La", "1b", 0.5, 0.5, 0.4885], ["Ir", "1a", 0, 0, 0.3652], ["Pd", "1b", 0.5, 0.5, 0.1202], ["Pd", "2c", 0.5, 0, 0.7427], ["Ge", "1a", 0, 0, 0.6112], ["Ge", "1b", 0.5, 0.5, 0.8688], ["Ge", "2c", 0.5, 0, 0.2456]], "relaxed_in": "r²SCAN", "before_relaxation": {"source": "a calculated one from the Materials Project", "space_group": "P4mm", "cell": {"a": 4.451, "c": 9.971}, "sites": [["La", "1a", 0, 0, 0], ["La", "1b", 0.5, 0.5, 0.4897], ["Ir", "1a", 0, 0, 0.3665], ["Pd", "1b", 0.5, 0.5, 0.1194], ["Pd", "2c", 0.5, 0, 0.7437], ["Ge", "1a", 0, 0, 0.6108], ["Ge", "1b", 0.5, 0.5, 0.8713], ["Ge", "2c", 0.5, 0, 0.246]]}}, "values": {"formation_energy_eV_per_atom": -0.884, "energy_above_hull_meV_per_atom": 4, "cohesive_energy_eV_per_atom": 5.16, "band_gap_eV": 0.0, "states_at_fermi_level_per_eV_per_atom": 0.55, "unenhanced_sommerfeld_coefficient_mJ_per_K2_per_mol_of_atoms": 1.3, "density_g_per_cm3": 9.28, "volume_Å3_per_atom": 19.33, "magnetic_order": "none", "formation_energy_with_spin_orbit_eV_per_atom": -0.881, "band_gap_with_spin_orbit_eV": 0.0, "states_at_fermi_level_with_spin_orbit_per_eV_per_atom": 0.54, "dimensions_of_bonding": 3, "is_polar": true, "nearest_neighbours_Å": {"Ir–Ge": 2.44, "Pd–Ge": 2.5, "La–Ge": 3.27}, "neighbours": {"La1": "8 Ge (4 at 3.29 and 4 at 3.38 Å) and 8 Pd (4 at 3.34 and 4 at 3.38 Å) [1 more Ge at 3.86 Å]", "La2": "8 Ge (4 at 3.27 and 4 at 3.35 Å), 4 Ir at 3.35 Å and 4 Pd at 3.35 Å [1 more Ge at 3.78 Å]", "Ir": "5 Ge (1 at 2.44 and 4 at 2.50 Å) and 4 La at 3.35 Å", "Pd1": "5 Ge (1 at 2.50 and 4 at 2.53 Å) and 4 La at 3.34 Å", "Pd2": "4 Ge (2 at 2.54 and 2 at 2.56 Å), 4 Pd at 3.12 Å and 4 La (2 at 3.35 and 2 at 3.38 Å)", "Ge1": "1 Ir at 2.44 Å, 4 Pd at 2.56 Å and 4 La at 3.35 Å [1 more La at 3.86 Å]", "Ge2": "5 Pd (1 at 2.50 and 4 at 2.54 Å) and 4 La at 3.38 Å [1 more La at 3.78 Å]", "Ge3": "2 Ir at 2.50 Å, 2 Pd at 2.53 Å, 4 Ge at 3.12 Å and 4 La (2 at 3.27 and 2 at 3.29 Å)"}, "shortest_distances_of_other_pairs_Å": {"Ir–Pd": 3.96}, "lowest_mixture_of_other_formulas": [{"formula": "LaPd2Ge2", "space_group": "I4/mmm", "share_of_atoms": 0.5, "formation_energy_eV_per_atom": -0.886, "structure_is_from": "the Materials Project"}, {"formula": "LaIrPdGe2", "space_group": "P4/nmm", "share_of_atoms": 0.5, "formation_energy_eV_per_atom": -0.89, "structure_is_from": "OQMD"}], "energy_above_that_mixture_meV_per_atom": 4}, "notes_on_the_results": {"notes": ["No lower state came from starting with parallel spins."]}, "run_times": {"relaxation_and_ground_state": ["The learned potential PET-MAD, first guess at the structure, which DFT may not use (10 atoms): 13 s on 4 vCPUs (AMD EPYC).", "r²SCAN single point, 4 runs (10 atoms): from 11 s (75 k-points, spin-polarised) to 58 s (486 k-points) on 4 vCPUs, summing to 1.9 min.", "r²SCAN single point (10 atoms, 192 k-points, spin-polarised, light settings): 6 s on 16 vCPUs (AMD EPYC).", "r²SCAN relaxation (10 atoms, 196 k-points, 5 steps): 31 s on 4 vCPUs (Intel Xeon 6975P-C).", "r²SCAN single point with band energies (10 atoms, 256 k-points, bands at 126 k-points): 61 s on 4 vCPUs (Intel Xeon Platinum 8375C).", "r²SCAN single point with density of states (10 atoms, 147 k-points, 1,176-point k-mesh for the density of states): 18 s on 4 vCPUs (AMD EPYC 9R05).", "r²SCAN+SOC single point with density of states (10 atoms, 147 k-points, 1,176-point k-mesh for the density of states): 1.8 min on 4 vCPUs (Intel Xeon 6975P-C).", "Together these used 24 vCPU-minutes."]}}